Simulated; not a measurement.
{"formula": "Cs2CaPuI6", "space_group": "Fm-3m", "property": "effective masses", "method": {"name": "r²SCAN+rVV10 without spin–orbit coupling or phonons, as the bare bands' conductivity masses, averaged over each edge's carriers at 300 K", "program": "The DFT code and BoltzTraP2 26.3.1"}, "notes": ["The distance to the next band is the least at one k-point, among the states within 0.1 eV of the edge.", "The masses are averaged over magnetic domains.", "A density-of-states mass is that of one band with both spins which would hold as many carriers.", "The moments are held in their order, which a real crystal may have lost at 300 K. Another order, even of nearly the same energy, can halve or double a heavy mass.", "In reality an actinide's 5f bands are much changed by spin–orbit coupling and by correlation, which are left out, so the figures for any edge that is made of them are only a rough guide.", "The remaining notes are on the crystal's structure and ground state.", "A partly filled 5f shell has several states in r²SCAN, and a calculation can end in one that is up to 0.1 eV per atom above the lowest, with another gap and another ranking of the magnetic orders. In our tests, r²SCAN put plutonium's dihalides, Pu₂Cl₅ and Pu₂Br₅ 50 to 150 meV per atom below mixtures of the metal and the trihalide. That is doubtful, since a study of the phase diagram of Pu and PuCl₃ found no lower chloride (Los Alamos report LADC-5728).", "r²SCAN puts the filled 5f levels of plutonium too high and the empty ones too low, so the real gap may be much wider than r²SCAN's, as it was by 1.5 to 2 eV in our tests of three dioxides. Spin–orbit coupling, which is left out, splits the 5f bands of plutonium, and may change the band gap markedly.", "r²SCAN+rVV10 can choose the wrong magnetic order, or give one to a crystal that really has none."], "caution": "Some of these results are doubtful; see the notes after them.", "values": {"electron_mass_mₑ": 0.54, "electron_density_of_states_mass_mₑ": 0.54, "effective_density_of_conduction_states_at_300_K_per_cm3": 9.9e+18, "conduction_bottom_at": "Γ", "distance_to_the_next_conduction_band_of_its_spin_eV": 0.0, "distance_to_the_conduction_bottom_of_the_other_spin_eV": 0.41, "hole_mass_mₑ": 35, "hole_density_of_states_mass_mₑ": 11, "effective_density_of_valence_states_at_300_K_per_cm3": 8.6e+20, "valence_top_at": "Γ", "distance_to_the_next_valence_band_of_its_spin_eV": 0.0, "distance_to_the_valence_top_of_the_other_spin_eV": "over 3"}, "structure": {"cell": {"a": 12.392}, "sites": [["Cs", "8c", 0.25, 0.25, 0.25], ["Ca", "4a", 0, 0, 0], ["Pu", "4b", 0.5, 0.5, 0.5], ["I", "24e", 0.2463, 0, 0]], "relaxed_in": "r²SCAN+rVV10", "starting_structure": "a calculated one from the Alexandria database"}, "ground_state": {"method": "r²SCAN+rVV10", "program": "dft", "energy_above_hull_meV_per_atom": 53, "magnetic_order": "ferromagnetic", "kind_of_order_is_decided_in_this_method": false}, "notes_on_the_results": {"notes": ["Holes, whose edge lies at Γ: 34.5 mₑ in all directions. Their density-of-states mass, that of one band with both spins which would hold as many carriers as all their valleys do, is 10.5 mₑ. At the edge's own wavevector, the next band of its spin lies 0.05 eV lower. Among the states within 0.1 eV of the edge, that vertical distance falls to zero. The other spin's edge lies about 3.48 eV lower.", "The gap of these bands, 0.41 eV, is well under HSE06's, 1.61, so their edges may be other states than the real ones, or have other shapes.", "The remaining notes are on the crystal's structure and ground state.", "The ground state's moments on plutonium are the spins alone, without the orbital moments that spin–orbit coupling brings. The real moments on plutonium, and their order, may be quite different, or they may vanish."], "on_the_method": {"known_error": "We have no test on magnets or on bands as narrow as its holes', whose masses depend strongly on the functional, and whose real carriers often hop as small polarons."}}, "run_times": {"this_property": ["r²SCAN+rVV10 single point with band energies, 6 runs (10 atoms, 75 k-points, spin-polarised): from 25 s (bands at 83 k-points) to 3.5 min (bands at 320 k-points) on 16 vCPUs, summing to 11 min.", "BoltzTraP2, band interpolation and Boltzmann transport (10 atoms, 12 bands, 382 irreducible k-points): 8 s on 4 vCPUs (AMD EPYC).", "Together these used 3.0 vCPU-hours."]}}